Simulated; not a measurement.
{"material": "P6/mmm LaCu₂(10-11) on P4/mmm SrNb₄O₆(001)", "family": "joints between two conductors", "design": {"substrate": "SrNb4O6", "film": "LaCu2", "fit": 1}, "method": "One abrupt interface between two stoichiometric slabs in vacuum, at 0 K, with the film strained to the substrate. Indices are on the axes of each space group's standard setting. Each crystal was relaxed beforehand in r²SCAN+rVV10 in VASP. The learned potential PET-MAD ranked its faces and endings, and with D3 chose the arrangement, and but for magnetic metals and some other magnets set the film's thinning and inner displacements and each slab's far face, which DFT holds as they are. r²SCAN+rVV10 in our DFT code (PAW, 480 eV, dipole correction) relaxed up to 6 Å on each side of the interface, and the same atoms of each slab alone, for up to three pairs of endings. The values are those of the pair with the highest work of separation less the cost of its two cuts, which is the potential's less what the bare slabs gain in DFT.", "check_against_measurements": {"summary": "The works were compared with published values for 30 pairs. The 6 pairs of solid elements, whose values rest on estimated surface energies, were 0.27 J/m² off (root mean square), but the 24 of a metal on a carbide, nitride or boride, mostly measured as liquid drops and then raised by 28% (the median by which the solid metals' calculated surface energies exceed their liquids' measured surface tensions), were 1.3 J/m² too high on average, and their differences hardly beat predicting none (1.15 against 1.26 J/m²). The work functions of 41 faces, nearly all of elements, were 0.31 eV off, and 0.11 eV too low on average. Works between other compounds, and the distance, are unchecked. About a fifth of the library was added after this comparison: most of its magnets, ordered alloys and semimetals, every crystal of over 24 atoms, and those with Pr, Nd or a noble gas.", "properties": {"work of separation": {"bar": "missed, with an error in a change of 1.18 J/m², against a bar of 0.45 and 1.44 for predicting no change", "least_change_taken_as_resolved": "1.45 J/m²"}, "contact potential": {"bar": "missed, with an error in a change of 0.41 eV, against a bar of 0.30 and 0.82 for predicting no change", "least_change_taken_as_resolved": "0.45 eV"}}}, "warnings": ["Nothing tests how far the two crystals would react in time, or whether this interface could be grown. Other faces, endings or oxygen contents can give very different values."], "caution": "Some of these results are doubtful; see the notes after them.", "substrate": {"formula": "SrNb4O6", "space_group": "P4/mmm", "lattice_lengths_A": [4.162, 4.162, 16.19], "face": "(001)", "cells_in_the_ending": 1, "outer_planes_before_relaxing": "NbO₂, Nb₂O at 2.2 Å", "on_the_relaxed_bare_face": "each element's outermost atom lies at a depth of 0.0 Å for O, 0.1 Å for Nb and 10.2 Å for Sr", "bare_work_function_eV": 3.0}, "film": {"formula": "LaCu2", "space_group": "P6/mmm", "lattice_lengths_A": [4.283, 4.283, 3.848], "face": "(10-11)", "cells_in_the_ending": 1, "outer_planes_before_relaxing": "Cu, La at 0.4 Å, Cu at 0.9 Å, Cu at 2.7 Å", "on_the_relaxed_bare_face": "each element's outermost atom lies at a depth of 0.0 Å for Cu and 0.1 Å for La", "note": "The lattice lengths are the unstrained crystal's, and the bare levels the strained film's.", "bare_work_function_eV": 3.19}, "fit": "4 cells of LaCu₂(10-11) on 5 of SrNb₄O₆(001), with [1-210] along [100], in 86.6 Å² and 170 atoms; the film is strained by −2.7% and −2.8% in the plane and +4.4% along its normal", "values": {"work_of_separation_J_per_m2": 1.81, "shortest_distance_across_A": 2.43, "contact_potential_eV": 0.19}, "standard_errors": {}, "definitions": {"work_of_separation_J_per_m2": "The energy to part the interface into two relaxed slabs, with the film still strained.", "shortest_distance_across_A": "The shortest distance between an atom of the substrate and one of the film.", "contact_potential_eV": "The film's work function less the substrate's, on the bare faces that join."}, "search": ["the learned potential PET-MAD, with D3's dispersion, relaxed 32 placings of 2 pairs of endings, and has a work of separation of 1.77 J/m² for this one", "SrNb₄O₆ ends, before relaxing and in one cell of its face, in NbO₂, Nb₂O at 2.2 Å", "LaCu₂ ends, before relaxing and in one cell of its face, in Cu, La at 0.4 Å, Cu at 0.9 Å, Cu at 2.7 Å"], "other_endings": ["in the same DFT with SrNb₄O₆ ending in SrO, NbO₂ at 2.0 Å, which ranks 0.78 J/m² behind: contact potential +1.82 eV and work of separation 1.03 J/m², with a bare work function of 1.37 eV for SrNb₄O₆ and Cu–O nearest across (its joined cell's furthest atom, of Cu, moved 0.81 Å)"], "bonding": "shortest distance across 2.43 Å (La–O, the film's atom first); contacts within 1.17 times their covalent radii and 0.7 Å of both atoms' shortest: La–O 13.9 per nm² at 2.43–2.73 Å, Cu–Nb 6.9 per nm² at 2.74–3.45 Å, La–Nb 2.3 per nm² at 3.01–3.12 Å", "structure": {"cell_A": [[4.162, 0.0, 0.0], [0.0, 20.81, 0.0], [0.0, 0.0, 40.96]], "symbols": "Sr O Nb O O O Sr O O Nb Nb Nb O Nb O O O Nb Nb Nb O O Sr O Nb O O O Sr O O Nb Nb Nb O Nb O O O Nb Nb Nb O O Sr O Nb O O O Sr O O Nb Nb Nb O Nb O O O Nb Nb Nb O O Sr O Nb O O O Sr O O Nb Nb Nb O Nb O O O Nb Nb Nb O O Sr O Nb O O O Sr O O Nb Nb Nb O Nb O O O Nb Nb Nb O O Cu La Cu Cu La Cu Cu La Cu Cu La Cu Cu La Cu Cu La Cu Cu La Cu Cu La Cu Cu La Cu Cu La Cu Cu La Cu Cu La Cu Cu La Cu Cu La Cu Cu La Cu Cu La Cu Cu La Cu Cu La Cu Cu La Cu Cu La Cu", "substrate_atoms": 110, "positions_from_the_learned_potential_A": [[0.02, 0.01, 6.87], [2.05, 2.06, 6.52], [2.08, 2.08, 8.46], [4.16, 2.08, 8.46], [2.09, 20.81, 8.46], [2.07, 2.07, 10.41], [0.01, 0.0, 10.63], [0.0, 2.08, 12.35], [2.08, 0.0, 12.35], [2.08, 2.08, 12.53], [0.0, 2.08, 14.47], [2.08, 0.0, 14.47], [0.0, 0.0, 14.56], [2.08, 2.09, 16.65], [0.0, 2.08, 16.62], [2.08, 0.01, 16.62], [0.0, 0.01, 18.68], [0.01, 2.11, 18.77], [2.09, 0.01, 18.77], [2.05, 2.2, 20.8], [4.12, 2.06, 20.87], [2.05, 0.04, 20.92], [0.02, 4.17, 6.87], [2.05, 6.23, 6.52], [2.08, 6.24, 8.46], [4.16, 6.24, 8.46], [2.09, 4.16, 8.46], [2.07, 6.24, 10.41], [0.01, 4.17, 10.63], [0.0, 6.24, 12.35], [2.08, 4.16, 12.35], [2.08, 6.24, 12.53], [0.0, 6.24, 14.47], [2.08, 4.16, 14.47], [0.0, 4.16, 14.56], [2.09, 6.23, 16.6], [0.01, 6.22, 16.59], [2.08, 4.17, 16.62], [0.02, 4.18, 18.67], [0.02, 6.26, 18.72], [2.1, 4.16, 18.78], [2.21, 6.35, 20.68], [0.1, 6.26, 20.82], [2.1, 4.26, 20.92], [0.02, 8.33, 6.87], [2.05, 10.39, 6.52], [2.08, 10.4, 8.46], [4.16, 10.41, 8.46], [2.09, 8.32, 8.46], [2.07, 10.4, 10.41], [0.01, 8.33, 10.63], [0.0, 10.41, 12.35], [2.08, 8.32, 12.35], [2.08, 10.41, 12.53], [0.0, 10.41, 14.47], [2.08, 8.32, 14.47], [0.0, 8.32, 14.56], [2.06, 10.42, 16.59], [4.14, 10.43, 16.6], [2.07, 8.33, 16.56], [4.15, 8.33, 18.56], [4.13, 10.4, 18.73], [2.07, 8.33, 18.67], [1.9, 10.31, 20.67], [4.02, 10.41, 20.84], [2.06, 8.33, 20.74], [0.02, 12.49, 6.87], [2.05, 14.55, 6.52], [2.08, 14.57, 8.46], [4.16, 14.57, 8.46], [2.09, 12.48, 8.46], [2.07, 14.56, 10.41], [0.01, 12.49, 10.63], [0.0, 14.57, 12.35], [2.08, 12.49, 12.35], [2.08, 14.57, 12.53], [0.0, 14.57, 14.47], [2.08, 12.49, 14.47], [0.0, 12.49, 14.56], [2.08, 14.57, 16.64], [0.0, 14.57, 16.61], [2.07, 12.49, 16.62], [4.14, 12.47, 18.65], [0.02, 14.54, 18.77], [2.06, 12.49, 18.77], [2.14, 14.45, 20.78], [0.05, 14.62, 20.85], [2.08, 12.41, 20.89], [0.02, 16.65, 6.87], [2.05, 18.71, 6.52], [2.08, 18.73, 8.46], [4.16, 18.73, 8.46], [2.09, 16.64, 8.46], [2.07, 18.72, 10.41], [0.01, 16.65, 10.63], [0.0, 18.73, 12.35], [2.08, 16.65, 12.35], [2.08, 18.73, 12.53], [0.0, 18.73, 14.47], [2.08, 16.65, 14.47], [0.0, 16.65, 14.56], [2.09, 18.73, 16.66], [0.01, 18.73, 16.62], [2.08, 16.65, 16.62], [0.02, 16.64, 18.67], [0.02, 18.73, 18.75], [2.11, 16.62, 18.77], [2.13, 18.72, 20.75], [0.05, 18.72, 20.88], [2.17, 16.59, 20.92], [0.75, 9.76, 34.19], [2.83, 11.79, 34.44], [2.83, 8.69, 33.7], [2.83, 6.56, 32.33], [0.75, 8.79, 31.43], [2.83, 10.97, 31.24], [2.83, 9.37, 29.3], [0.75, 11.55, 28.82], [0.75, 8.52, 28.34], [0.76, 6.96, 26.13], [2.86, 9.1, 26.11], [0.94, 11.34, 25.27], [0.79, 8.95, 23.95], [3.26, 11.49, 23.06], [2.77, 7.6, 23.43], [0.75, 20.16, 34.19], [2.83, 1.39, 34.44], [2.83, 19.09, 33.7], [2.83, 16.96, 32.33], [0.75, 19.19, 31.43], [2.83, 0.56, 31.24], [2.83, 19.77, 29.3], [0.75, 1.14, 28.82], [0.75, 18.93, 28.34], [0.64, 17.32, 26.51], [2.62, 19.67, 26.3], [0.65, 0.89, 25.45], [0.34, 18.67, 24.57], [4.09, 0.08, 22.48], [2.36, 18.63, 23.47], [2.83, 14.96, 34.19], [0.74, 17.0, 34.44], [0.75, 13.89, 33.7], [0.75, 11.76, 32.33], [2.83, 13.99, 31.43], [0.75, 16.17, 31.24], [0.75, 14.57, 29.3], [2.83, 16.75, 28.82], [2.83, 13.73, 28.34], [2.97, 12.18, 26.35], [0.82, 14.43, 26.21], [2.71, 16.77, 25.19], [2.9, 14.57, 23.98], [0.18, 16.55, 22.51], [0.9, 13.5, 23.6], [2.83, 4.55, 34.19], [0.74, 6.59, 34.44], [0.75, 3.49, 33.7], [0.75, 1.35, 32.33], [2.83, 3.58, 31.43], [0.75, 5.77, 31.24], [0.75, 4.17, 29.3], [2.83, 6.35, 28.82], [2.83, 3.32, 28.34], [2.78, 1.75, 26.44], [0.91, 3.99, 26.3], [2.84, 5.94, 25.19], [3.46, 2.89, 24.34], [0.56, 5.11, 22.95], [1.48, 2.15, 23.6]], "relaxed_positions_A": [[0.02, 0.01, 6.87], [2.05, 2.06, 6.52], [2.08, 2.08, 8.46], [4.16, 2.08, 8.46], [2.09, 20.81, 8.46], [2.07, 2.07, 10.41], [0.01, 0.0, 10.63], [0.0, 2.08, 12.35], [2.08, 0.0, 12.35], [2.08, 2.08, 12.53], [0.0, 2.08, 14.47], [2.08, 0.0, 14.47], [0.0, 0.0, 14.56], [2.08, 2.08, 16.62], [0.0, 2.08, 16.61], [2.08, 0.0, 16.61], [0.0, 0.01, 18.7], [-0.0, 2.1, 18.76], [2.08, 0.02, 18.74], [2.06, 2.18, 20.81], [4.14, 2.05, 20.83], [2.08, 0.04, 20.85], [0.02, 4.17, 6.87], [2.05, 6.23, 6.52], [2.08, 6.24, 8.46], [4.16, 6.24, 8.46], [2.09, 4.16, 8.46], [2.07, 6.24, 10.41], [0.01, 4.17, 10.63], [0.0, 6.24, 12.35], [2.08, 4.16, 12.35], [2.08, 6.24, 12.53], [0.0, 6.24, 14.47], [2.08, 4.16, 14.47], [0.0, 4.16, 14.56], [2.08, 6.23, 16.59], [0.0, 6.23, 16.59], [2.08, 4.16, 16.61], [0.01, 4.17, 18.66], [0.01, 6.25, 18.72], [2.09, 4.17, 18.74], [2.17, 6.33, 20.7], [0.06, 6.2, 20.78], [2.06, 4.24, 20.87], [0.02, 8.33, 6.87], [2.05, 10.39, 6.52], [2.08, 10.4, 8.46], [4.16, 10.41, 8.46], [2.09, 8.32, 8.46], [2.07, 10.4, 10.41], [0.01, 8.33, 10.63], [0.0, 10.41, 12.35], [2.08, 8.32, 12.35], [2.08, 10.41, 12.53], [0.0, 10.41, 14.47], [2.08, 8.32, 14.47], [0.0, 8.32, 14.56], [2.06, 10.41, 16.59], [4.14, 10.41, 16.59], [2.07, 8.32, 16.56], [4.14, 8.32, 18.59], [4.11, 10.39, 18.74], [2.06, 8.33, 18.66], [1.9, 10.29, 20.71], [4.03, 10.44, 20.81], [2.05, 8.31, 20.74], [0.02, 12.49, 6.87], [2.05, 14.55, 6.52], [2.08, 14.57, 8.46], [4.16, 14.57, 8.46], [2.09, 12.48, 8.46], [2.07, 14.56, 10.41], [0.01, 12.49, 10.63], [0.0, 14.57, 12.35], [2.08, 12.49, 12.35], [2.08, 14.57, 12.53], [0.0, 14.57, 14.47], [2.08, 12.49, 14.47], [0.0, 12.49, 14.56], [2.08, 14.57, 16.61], [-0.0, 14.56, 16.6], [2.07, 12.48, 16.6], [4.13, 12.47, 18.65], [0.01, 14.54, 18.75], [2.05, 12.47, 18.75], [2.11, 14.44, 20.79], [0.02, 14.61, 20.81], [2.11, 12.4, 20.84], [0.02, 16.65, 6.87], [2.05, 18.71, 6.52], [2.08, 18.73, 8.46], [4.16, 18.73, 8.46], [2.09, 16.64, 8.46], [2.07, 18.72, 10.41], [0.01, 16.65, 10.63], [0.0, 18.73, 12.35], [2.08, 16.65, 12.35], [2.08, 18.73, 12.53], [0.0, 18.73, 14.47], [2.08, 16.65, 14.47], [0.0, 16.65, 14.56], [2.09, 18.73, 16.63], [0.01, 18.73, 16.61], [2.09, 16.65, 16.61], [0.02, 16.64, 18.7], [0.02, 18.73, 18.74], [2.1, 16.62, 18.74], [2.12, 18.73, 20.74], [0.04, 18.74, 20.84], [2.13, 16.6, 20.85], [0.78, 9.79, 34.29], [2.86, 11.83, 34.54], [2.87, 8.73, 33.79], [2.87, 6.59, 32.42], [0.79, 8.82, 31.53], [2.87, 11.01, 31.33], [2.87, 9.41, 29.4], [0.79, 11.59, 28.92], [0.79, 8.56, 28.43], [0.77, 6.94, 26.39], [2.89, 9.1, 26.07], [0.95, 11.35, 25.37], [0.86, 9.18, 23.81], [3.28, 11.58, 23.05], [2.78, 7.68, 23.37], [0.78, 20.2, 34.29], [2.86, 1.43, 34.54], [2.87, 19.13, 33.79], [2.87, 17.0, 32.42], [0.79, 19.23, 31.53], [2.87, 0.6, 31.33], [2.87, 19.81, 29.4], [0.79, 1.18, 28.92], [0.79, 18.97, 28.43], [0.68, 17.31, 26.65], [2.69, 19.65, 26.29], [0.8, 0.98, 25.52], [0.39, 18.44, 24.6], [4.14, 0.05, 22.46], [2.39, 18.63, 23.47], [2.86, 15.0, 34.29], [0.78, 17.04, 34.54], [0.78, 13.93, 33.79], [0.79, 11.8, 32.42], [2.87, 14.03, 31.53], [0.79, 16.21, 31.33], [0.79, 14.61, 29.4], [2.87, 16.79, 28.92], [2.87, 13.77, 28.43], [2.99, 12.17, 26.44], [0.86, 14.42, 26.17], [2.72, 16.79, 25.25], [2.92, 14.64, 23.96], [0.11, 16.59, 22.39], [0.92, 13.7, 23.41], [2.86, 4.59, 34.29], [0.78, 6.63, 34.54], [0.78, 3.52, 33.79], [0.79, 1.39, 32.42], [2.87, 3.62, 31.53], [0.79, 5.81, 31.33], [0.79, 4.2, 29.4], [2.87, 6.39, 28.92], [2.87, 3.36, 28.43], [2.9, 1.75, 26.58], [0.95, 3.99, 26.3], [2.85, 6.14, 25.26], [3.53, 2.63, 24.39], [0.38, 5.01, 22.88], [1.54, 2.19, 23.51]], "largest_force_eV_per_A": 0.079}, "notes_on_the_results": {"warnings": ["The joined cell has rearranged, moving an atom of La in LaCu₂ by 2.0 Å, and another search could end elsewhere."]}, "run_times": ["structure search with the learned potential PET-MAD and D3 (170 atoms): 532 s on 16 vCPUs (AMD EPYC).", "r²SCAN+rVV10 relaxation of a slab in our DFT code, 3 runs (170 atoms): 2,358 to 13,244 s each on 16 vCPUs (AMD EPYC, Intel Xeon).", "r²SCAN+rVV10 single point of a slab in our DFT code (170 atoms): 1,205 s on 60 vCPUs (Intel Xeon).", "r²SCAN+rVV10 relaxation of a slab in our DFT code, 4 runs (60 to 170 atoms): 117 to 721 s each on 16 vCPUs (AMD EPYC, Intel Xeon).", "r²SCAN+rVV10 single point of a slab in our DFT code, 2 runs (60 to 110 atoms): 76 to 150 s each on 16 vCPUs (AMD EPYC, Intel Xeon).", "r²SCAN+rVV10 single point of a slab in our DFT code (170 atoms): 242 s on 60 vCPUs (AMD EPYC).", "r²SCAN+rVV10 single point of a slab in our DFT code (110 atoms): 828 s on 16 vCPUs (Intel Xeon)."]}